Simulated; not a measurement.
{"formula": "PtUSe4", "space_group": "P2/m", "property": "Bader charges", "method": {"name": "r²SCAN+rVV10, with Bader's analysis of the density", "program": "our DFT code", "known_error": "In our tests on over 100 crystals, our DFT code's and VASP's mean charges of an element differed by 0.01 e in the median, and by about 0.3 e at most, in perchlorates, where our DFT code's match a calculation with all the electrons."}, "notes": ["Sites are numbered by element in the order of the structure's list, and are given only where an element's atoms differ by 0.05 e or more.", "A Bader charge is not an oxidation state: in a salt it's usually smaller, and in an alloy it also counts how the atoms share the space.", "Our own script averages the atoms' charges, and gives any maximum of the density on a bond between two like atoms of a non-metal or metalloid to those atoms.", "Electrons between the atoms, as in an electride, count as an atom's unless the density has a maximum there.", "The values leave out spin–orbit coupling.", "The remaining notes are on the crystal's structure and ground state.", "A partly filled 5f shell has several states in r²SCAN, and a calculation can end in one that is up to 0.1 eV per atom above the lowest, with another gap and another ranking of the magnetic orders.", "The ground state's moments on uranium are the spins alone, without the orbital moments that spin–orbit coupling brings. The real moments on uranium, and their order, may be quite different, or they may vanish.", "r²SCAN puts the filled 5f levels of uranium too high and the empty ones too low, which can close a gap.", "r²SCAN+rVV10 can give a metal moments that are too large, or that the real one lacks, and can choose the wrong order."], "values": {"mean_charges_e": {"Pt": 0.05, "U": 1.92, "Se": -0.49}, "charges_of_unlike_sites_e": {"Se1": -0.65, "Se2": -0.34}, "mean_basin_volumes_Å3": {"Pt": 18.9, "U": 19.3, "Se": 27.3}}, "structure": {"cell": {"a": 6.12, "b": 3.913, "c": 6.164, "beta": 94.31}, "sites": [["Pt", "1a", 0, 0, 0], ["U", "1e", 0.5, 0.5, 0], ["Se", "2m", 0.3096, 0, 0.7252], ["Se", "2n", 0.1407, 0.5, 0.2437]], "relaxed_in": "r²SCAN+rVV10", "starting_structure": "a calculated one from the Alexandria database"}, "ground_state": {"method": "r²SCAN+rVV10", "program": "our DFT code", "energy_above_hull_meV_per_atom": 110, "magnetic_order": "antiferromagnetic"}, "run_times": {"this_property": ["Our DFT code, r²SCAN+rVV10 single point with Bader charges (12 atoms, 288 k-points, spin-polarised): 2.0 min on 16 vCPUs (Intel Xeon)."]}}